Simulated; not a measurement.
{"material": "AgTa₀.₇₅Nb₀.₂₅O₃/Sr₀.₅Ca₀.₅Hf₀.₂₅Sn₀.₇₅O₃ on SrTiO₃(001)", "family": "junctions of perovskite oxides", "design": {"substrate": "SrTiO3", "face": "001", "first": "AgTa0.75Nb0.25O3", "second": "Sr0.5Ca0.5Hf0.25Sn0.75O3"}, "junction": "AgTa₀.₇₅Nb₀.₂₅O₃/Sr₀.₅Ca₀.₅Hf₀.₂₅Sn₀.₇₅O₃ on SrTiO₃(001)", "structure": "perovskite", "substrate": "SrTiO₃", "face": "(001)", "method": {"program": "dft", "version": "0.2.0 for most permittivities and relaxations of superlattices", "settings": "PAW at 520 eV. Each layer is relaxed in r²SCAN as a strained bulk crystal. Its band edges are those of a dielectric-dependent hybrid, which is PBE0 with its share of exact exchange set once to the inverse of the layer's electronic permittivity in r²SCAN. r²SCAN adds the shifts from a finer k-mesh and from spin–orbit coupling. The potentials at the atoms of an r²SCAN superlattice line up the two layers, whose middles are held while the interfaces relax, and the barriers are the mean of its two interfaces'."}, "check_against_measurements": {"summary": "The barrier for holes was compared with five measured junctions (Schafranek et al., 2011; Treske et al., 2015; Baniecki et al., 2017; Kim et al., 2019; Hoffmann et al., 2026), which are too few for a verdict. Two of the five are photoemission values that their authors think 0.3 and 0.4 eV too small, and two more junctions were left out since laboratories disagree. Its mean error was 0.58 eV in a value, more than the measured values' mean size of 0.34 eV, and 0.43 eV in a change between two junctions, which beats predicting no change (0.73 eV) only through one of the five. Two barriers calculated as 1.1 eV were measured as 0.16 and 0.30 eV, and one calculated as −0.54 eV as 0.15 eV. HSE06, which hadn't been chosen beforehand, did better on the same five, with 0.37 eV in a value and 0.16 eV in a change. The barrier for electrons did worse than predicting no change, with a mean error of 1.2 eV on six junctions, whose values were derived from valence offsets and gaps, or from tunnelling fits that their authors call underestimates (Kim et al., 2017 and 2019; Cho et al., 2021). Alloys and the gaps are unchecked.", "properties": {"barrier for holes": {"bar": "missed, with too few cases, an error in a change of 0.43 eV, against a bar of 0.35 and 0.73 for predicting no change, and an error in a value of 0.58 eV, against a bar of 0.17", "least_change_taken_as_resolved": "0.75 eV"}}, "failed": {"barrier for electrons": "an error in a change of 0.83 eV, against a bar of 0.13 and 0.27 for predicting no change"}}, "warnings": "An alloy is one small ordered cell, the interfaces are undoped, and the atoms don't vibrate. Whether a layer could be grown, or would relax its strain, separate or take another structure, is untested. Each bulk layer keeps a centre of inversion, so a ferroelectric is calculated unpolarised. The superlattice's free planes can polarise. In five junctions with a titanate, barring their moves in the plane changed the r²SCAN line-up by up to 0.05 eV. Relaxed in the DFT code's r²SCAN, eleven alloys' lattice constants lay from 0.1% below to 0.8% above the interpolated ones, so an alloy's strains can be out by that much. Two B cations in equal amounts are in rock-salt order, whose gap may be far from a random alloy's. The layers share an AO plane at one interface and a BO₂ plane at the other, and the barriers are the mean of the two. Those planes leave no charge even where the cations' valences differ, so any electron gas is left out.", "definitions": "The barrier for electrons is the second layer's conduction edge less the first's, and that for holes is the first's valence edge less the second's. Of the four methods, the last is the result, and the only one that the check against measurements speaks of. The substrate only sets the lattice in the plane. Strain is positive under tension, against a lattice that in an alloy is interpolated linearly between calculated ones.", "barriers_from_the_first_layer_into_the_second_eV": {"r²SCAN": {"electrons": 1.349, "holes": 0.682}, "HSE06": {"electrons": 1.301, "holes": 0.663}, "dielectric-dependent hybrid": {"electrons": 1.54, "holes": 1.266}, "that hybrid with spin–orbit coupling": {"electrons": 1.56, "holes": 1.374}}, "calculated_alignment": "straddling (type I)", "layers": [{"material": "AgTa₀.₇₅Nb₀.₂₅O₃", "is_an_ordered_model_of_an_alloy": true, "strains_along_the_cell_vectors_in_the_plane_percent": [-0.54, -0.54], "principal_strains_in_the_plane_percent": [-0.54, -0.54], "strain_along_the_growth_percent": 0.44, "mean_bonds_A": {"Ta–O": 1.987, "Nb–O": 1.989}, "mean_B_O_B_angles_degrees": {"in the plane": 159.5, "across the plane": 163.5}, "electronic_permittivity_r2scan": 6.21, "share_of_exact_exchange": 0.161, "orbitals_of_the_edges_r2scan": {"valence": {"O 2p": 0.432, "Ag 4d": 0.562}, "conduction": {"O 2p": 0.006, "Ta 5d": 0.426, "Nb 4d": 0.551, "Ag 4d": 0.012}}, "gap_eV": {"r²SCAN": 2.015, "HSE06": 3.076, "dielectric-dependent hybrid": 3.036, "that hybrid with spin–orbit coupling": 2.912}, "structure_before_relaxing_A": {"symbols": ["O", "O", "O", "O", "O", "O", "O", "O", "O", "O", "O", "O", "Ta", "Ta", "Ta", "Nb", "Ag", "Ag", "Ag", "Ag"], "cell": [[5.524, 0.0, 0.0], [0.0, 5.524, 0.0], [0.0, 0.0, 7.880568]], "positions": [[1.2429, 1.5191, -0.197003], [4.0049, 1.2429, 0.197003], [1.5191, 4.2811, -0.197003], [4.2811, 4.0049, 0.197003], [0.276216, 0.0, 1.970142], [2.485784, 2.762, 1.970142], [1.5191, 1.2429, 4.137287], [4.2811, 1.5191, 3.743281], [1.2429, 4.0049, 4.137287], [4.0049, 4.2811, 3.743281], [-0.276216, 0.0, 5.910426], [3.038216, 2.762, 5.910426], [0.0, 0.0, 0.0], [2.762, 2.762, 0.0], [0.0, 0.0, 3.940284], [2.762, 2.762, 3.940284], [2.762, 0.0, 1.970142], [0.0, 2.762, 1.970142], [2.762, 0.0, 5.910426], [0.0, 2.762, 5.910426]]}, "structure_after_relaxing_A": {"symbols": ["O", "O", "O", "O", "O", "O", "O", "O", "O", "O", "O", "O", "Ta", "Ta", "Ta", "Nb", "Ag", "Ag", "Ag", "Ag"], "cell": [[5.524, 0.0, 0.0], [0.0, 5.524, 0.0], [0.000281, 0.143453, 7.889422]], "positions": [[1.179869, 1.724299, 7.685528], [3.941882, 1.180784, 0.203485], [1.582398, 4.48667, 7.685936], [4.344412, 3.943154, 0.203893], [0.284813, 0.03453, 1.972635], [2.476276, 2.796735, 1.970806], [1.588191, 1.2455, 4.14762], [4.352169, 1.65853, 3.740886], [1.172112, 4.008923, 4.148535], [3.93609, 4.421953, 3.741801], [5.239468, 0.108923, 5.916787], [3.048005, 2.870718, 5.918616], [0.0, -0.0, -0.0], [2.762, 2.762, -0.0], [0.00014, 0.071727, 3.944711], [2.76214, 2.833727, 3.944711], [2.749842, 0.037126, 1.975354], [0.015076, 2.798596, 1.97477], [2.774439, 0.106327, 5.914068], [-0.014795, 2.868857, 5.914652]]}}, {"material": "Sr₀.₅Ca₀.₅Hf₀.₂₅Sn₀.₇₅O₃", "is_an_ordered_model_of_an_alloy": true, "strains_along_the_cell_vectors_in_the_plane_percent": [-2.59, -2.59], "principal_strains_in_the_plane_percent": [-2.59, -2.59], "strain_along_the_growth_percent": 2.37, "mean_bonds_A": {"Hf–O": 2.057, "Sn–O": 2.047}, "mean_B_O_B_angles_degrees": {"in the plane": 149.5, "across the plane": 156.3}, "electronic_permittivity_r2scan": 3.91, "share_of_exact_exchange": 0.256, "orbitals_of_the_edges_r2scan": {"valence": {"O 2p": 0.99}, "conduction": {"O 2s": 0.252, "O 2p": 0.186, "Hf 6s": 0.027, "Hf 5d": 0.006, "Sn 5s": 0.381, "Sr 4s": 0.005, "Sr 5s": 0.067, "Ca 4s": 0.07}}, "gap_eV": {"r²SCAN": 4.047, "HSE06": 5.041, "dielectric-dependent hybrid": 5.842, "that hybrid with spin–orbit coupling": 5.847}, "structure_before_relaxing_A": {"symbols": ["O", "O", "O", "O", "O", "O", "O", "O", "O", "O", "O", "O", "Hf", "Sn", "Sn", "Sn", "Sr", "Ca", "Sr", "Ca"], "cell": [[5.524, 0.0, 0.0], [0.0, 5.524, 0.0], [0.0, 0.0, 8.14738]], "positions": [[1.2429, 1.5191, -0.203685], [4.0049, 1.2429, 0.203685], [1.5191, 4.2811, -0.203685], [4.2811, 4.0049, 0.203685], [0.2762, 0.0, 2.036845], [2.4858, 2.762, 2.036845], [1.2429, 1.5191, 4.277374], [4.0049, 1.2429, 3.870005], [1.5191, 4.2811, 4.277374], [4.2811, 4.0049, 3.870005], [-0.2762, 0.0, 6.110535], [3.0382, 2.762, 6.110535], [0.0, 0.0, 0.0], [2.762, 2.762, 0.0], [0.0, 0.0, 4.07369], [2.762, 2.762, 4.07369], [2.762, 0.0, 2.036845], [0.0, 2.762, 2.036845], [2.762, 0.0, 6.110535], [0.0, 2.762, 6.110535]]}, "structure_after_relaxing_A": {"symbols": ["O", "O", "O", "O", "O", "O", "O", "O", "O", "O", "O", "O", "Hf", "Sn", "Sn", "Sn", "Sr", "Ca", "Sr", "Ca"], "cell": [[5.524, 0.0, 0.0], [0.0, 5.524, 0.0], [0.002586, 0.02877, 8.209855]], "positions": [[1.081544, 1.727474, 7.808615], [3.829582, 1.087739, 0.204997], [1.697004, 4.465031, 8.004858], [4.445042, 3.825296, 0.40124], [0.327325, 0.231273, 2.05748], [2.297878, 2.756431, 2.061745], [1.082358, 1.693627, 4.519248], [3.853589, 1.108967, 3.869212], [1.672997, 4.443803, 4.340642], [4.444228, 3.859143, 3.690607], [5.199261, -0.202503, 6.152375], [3.228708, 2.79634, 6.14811], [0.0, 0.0, -0.0], [2.762, 2.762, 0.0], [0.001293, 0.014385, 4.104927], [2.763293, 2.776385, 4.104927], [2.80339, -0.182208, 2.058509], [-0.015142, 2.578711, 2.066896], [2.723197, 0.210978, 6.151346], [0.017728, 2.974059, 6.142959]]}}], "superlattice": {"thicknesses_A": {"AgTa₀.₇₅Nb₀.₂₅O₃": 21.7, "Sr₀.₅Ca₀.₅Hf₀.₂₅Sn₀.₇₅O₃": 26.7}, "atoms_held": [1, 3, 6, 8, 11, 14, 17, 20, 23, 26, 29, 31, 34, 36, 39, 42, 45, 48, 51, 53, 56, 59, 63, 66, 70, 73, 76, 79, 82, 85, 89, 92, 95, 98, 102, 105, 108, 111, 115, 118], "structure_before_relaxing_A": {"symbols": ["O", "O", "O", "O", "O", "O", "O", "O", "O", "O", "O", "O", "O", "O", "O", "O", "O", "O", "O", "O", "O", "O", "O", "O", "O", "O", "O", "O", "O", "O", "O", "O", "O", "Ta", "Ta", "Ta", "Ta", "Ta", "Ta", "Ta", "Ta", "Nb", "Nb", "Nb", "Ag", "Ag", "Ag", "Ag", "Ag", "Ag", "Ag", "Ag", "Ag", "Ag", "Ag", "O", "O", "O", "O", "O", "O", "O", "O", "O", "O", "O", "O", "O", "O", "O", "O", "O", "O", "O", "O", "O", "O", "O", "O", "O", "O", "O", "O", "O", "O", "O", "O", "O", "O", "O", "O", "O", "O", "O", "Hf", "Hf", "Hf", "Sn", "Sn", "Sn", "Sn", "Sn", "Sn", "Sn", "Sn", "Sn", "Sn", "Sr", "Sr", "Sr", "Ca", "Ca", "Ca", "Sr", "Sr", "Sr", "Sr", "Ca", "Ca", "Ca"], "cell": [[5.524, 0.0, 0.0], [0.0, 5.524, 0.0], [0.009177, 0.487998, 48.377939]], "positions": [[1.188765, 2.068844, 48.174045], [1.179869, 1.724299, 7.685528], [1.18015, 1.867752, 15.57495], [3.942163, 1.324237, 8.092907], [3.942444, 1.46769, 15.982329], [1.591294, 4.831215, 48.174453], [1.582398, 4.48667, 7.685936], [1.582679, 4.630123, 15.575358], [4.344693, 4.086607, 8.093315], [4.344974, 4.23006, 15.982737], [0.284813, 0.03453, 1.972635], [0.285094, 0.177983, 9.862057], [0.285375, 0.321436, 17.751479], [2.476276, 2.796735, 1.970806], [2.476557, 2.940188, 9.860228], [2.476838, 3.083641, 17.74965], [1.588191, 1.2455, 4.14762], [1.588472, 1.388953, 12.037042], [1.588753, 1.532406, 19.926464], [4.352169, 1.65853, 3.740886], [4.35245, 1.801983, 11.630308], [4.352731, 1.945436, 19.51973], [1.172112, 4.008923, 4.148535], [1.172393, 4.152376, 12.037957], [1.172674, 4.295829, 19.927379], [3.93609, 4.421953, 3.741801], [3.936371, 4.565406, 11.631223], [3.936652, 4.708859, 19.520645], [5.239468, 0.108923, 5.916787], [5.239749, 0.252376, 13.806209], [3.048005, 2.870718, 5.918616], [3.048286, 3.014171, 13.808038], [3.048567, 3.157624, 21.69746], [0.0, -0.0, 0.0], [5.524281, 0.143453, 7.889422], [5.524562, 0.286906, 15.778844], [2.762281, 2.905453, 7.889422], [2.762562, 3.048906, 15.778844], [5.52414, 0.071727, 3.944711], [5.524421, 0.21518, 11.834133], [5.524702, 0.358633, 19.723555], [2.76214, 2.833727, 3.944711], [2.762421, 2.97718, 11.834133], [2.762702, 3.120633, 19.723555], [2.749842, 0.037126, 1.975354], [2.750123, 0.180579, 9.864776], [2.750404, 0.324032, 17.754198], [0.015076, 2.798596, 1.97477], [0.015357, 2.942049, 9.864192], [0.015638, 3.085502, 17.753614], [2.774439, 0.106327, 5.914068], [2.77472, 0.24978, 13.80349], [5.509205, 2.868857, 5.914652], [5.509486, 3.01231, 13.804074], [5.509767, 3.155763, 21.693496], [1.080377, 2.100392, 23.347134], [1.082963, 2.129162, 31.556989], [1.085549, 2.157932, 39.766844], [3.831001, 1.489427, 23.953371], [3.833587, 1.518197, 32.163226], [3.836173, 1.546967, 40.373081], [3.829582, 1.087739, 0.204997], [1.695837, 4.837949, 23.543377], [1.698423, 4.866719, 31.753232], [1.701009, 4.895489, 39.963087], [4.446461, 4.226984, 24.149614], [4.449047, 4.255754, 32.359469], [4.451633, 4.284524, 40.569324], [4.445042, 3.825296, 0.40124], [0.328744, 0.632961, 25.805854], [0.33133, 0.661731, 34.015709], [0.333916, 0.690501, 42.225564], [2.299297, 3.158119, 25.810119], [2.301883, 3.186889, 34.019974], [2.304469, 3.215659, 42.229829], [1.083777, 2.095315, 28.267622], [1.086363, 2.124085, 36.477477], [1.088949, 2.152855, 44.687332], [3.855008, 1.510655, 27.617586], [3.857594, 1.539425, 35.827441], [3.86018, 1.568195, 44.037296], [1.674416, 4.845491, 28.089016], [1.677002, 4.874261, 36.298871], [1.679588, 4.903031, 44.508726], [4.445647, 4.260831, 27.438981], [4.448233, 4.289601, 35.648836], [4.450819, 4.318371, 43.858691], [5.198094, 5.694415, 21.690894], [5.20068, 5.723185, 29.900749], [5.203266, 5.751955, 38.110604], [5.205852, 5.780725, 46.320459], [3.230127, 3.198028, 29.896484], [3.232713, 3.226798, 38.106339], [3.235299, 3.255568, 46.316194], [5.525419, 0.401688, 23.748374], [5.528005, 0.430458, 31.958229], [5.530591, 0.459228, 40.168084], [2.763419, 3.163688, 23.748374], [2.766005, 3.192458, 31.958229], [2.768591, 3.221228, 40.168084], [2.762, 2.762, 0.0], [5.526712, 0.416073, 27.853301], [5.529298, 0.444843, 36.063156], [5.531884, 0.473613, 44.273011], [2.764712, 3.178073, 27.853301], [2.767298, 3.206843, 36.063156], [2.769884, 3.235613, 44.273011], [2.804809, 5.74348, 25.806883], [2.807395, 5.77225, 34.016738], [2.809981, 5.80102, 42.226593], [5.510277, 2.980399, 25.81527], [5.512863, 3.009169, 34.025125], [5.515449, 3.037939, 42.23498], [2.72203, 0.583896, 21.689865], [2.724616, 0.612666, 29.89972], [2.727202, 0.641436, 38.109575], [2.729788, 0.670206, 46.31943], [0.019147, 3.375747, 29.891333], [0.021733, 3.404517, 38.101188], [0.024319, 3.433287, 46.311043]]}, "structure_after_relaxing_A": {"symbols": ["O", "O", "O", "O", "O", "O", "O", "O", "O", "O", "O", "O", "O", "O", "O", "O", "O", "O", "O", "O", "O", "O", "O", "O", "O", "O", "O", "O", "O", "O", "O", "O", "O", "Ta", "Ta", "Ta", "Ta", "Ta", "Ta", "Ta", "Ta", "Nb", "Nb", "Nb", "Ag", "Ag", "Ag", "Ag", "Ag", "Ag", "Ag", "Ag", "Ag", "Ag", "Ag", "O", "O", "O", "O", "O", "O", "O", "O", "O", "O", "O", "O", "O", "O", "O", "O", "O", "O", "O", "O", "O", "O", "O", "O", "O", "O", "O", "O", "O", "O", "O", "O", "O", "O", "O", "O", "O", "O", "O", "Hf", "Hf", "Hf", "Sn", "Sn", "Sn", "Sn", "Sn", "Sn", "Sn", "Sn", "Sn", "Sn", "Sr", "Sr", "Sr", "Ca", "Ca", "Ca", "Sr", "Sr", "Sr", "Sr", "Ca", "Ca", "Ca"], "cell": [[5.524, 0.0, 0.0], [0.0, 5.524, 0.0], [0.009177, 0.487998, 48.377939]], "positions": [[1.143604, 2.028879, 47.934415], [1.179869, 1.724299, 7.685528], [1.180125, 1.876658, 15.580328], [3.942163, 1.324237, 8.092907], [3.947199, 1.478324, 15.978391], [1.545807, 4.804826, 48.016324], [1.582398, 4.48667, 7.685936], [1.586127, 4.63945, 15.562388], [4.344693, 4.086607, 8.093315], [4.350981, 4.234154, 15.976122], [0.336861, 0.074941, 1.950254], [0.285094, 0.177983, 9.862057], [0.282128, 0.313314, 17.74004], [2.424143, 2.753835, 1.997677], [2.476557, 2.940188, 9.860228], [2.481091, 3.113924, 17.741743], [1.593642, 1.238337, 4.177031], [1.588472, 1.388953, 12.037042], [1.552779, 1.6095, 19.909977], [4.361528, 1.64388, 3.741632], [4.35245, 1.801983, 11.630308], [4.329604, 1.97902, 19.541021], [1.186118, 4.015811, 4.150384], [1.172393, 4.152376, 12.037957], [1.212494, 4.38771, 19.949064], [3.966771, 4.406953, 3.708655], [3.936371, 4.565406, 11.631223], [3.882041, 4.808152, 19.528633], [5.232527, 0.100255, 5.915759], [5.239749, 0.252376, 13.806209], [3.05064, 2.878618, 5.918121], [3.048286, 3.014171, 13.808038], [3.076798, 3.198489, 21.661209], [0.002034, -0.005647, 0.022628], [5.524281, 0.143453, 7.889422], [5.524919, 0.293053, 15.768311], [2.762281, 2.905453, 7.889422], [2.764345, 3.059105, 15.77619], [5.541601, 0.066771, 3.964304], [5.524421, 0.21518, 11.834133], [5.50393, 0.410954, 19.707689], [2.770775, 2.824885, 3.91714], [2.762421, 2.97718, 11.834133], [2.747392, 3.187738, 19.728217], [2.764462, 0.018113, 1.972655], [2.750123, 0.180579, 9.864776], [2.733317, 0.353979, 17.711171], [0.006079, 2.773651, 1.96154], [0.015357, 2.942049, 9.864192], [0.019853, 3.105835, 17.75919], [2.778385, 0.10057, 5.916732], [2.77472, 0.24978, 13.80349], [5.504343, 2.866152, 5.909792], [5.509486, 3.01231, 13.804074], [5.501569, 3.21563, 21.816813], [1.10233, 2.060854, 23.451328], [1.082963, 2.129162, 31.556989], [1.083458, 2.1585, 39.770873], [3.82523, 1.466992, 23.922301], [3.833587, 1.518197, 32.163226], [3.8314, 1.546663, 40.375687], [3.884864, 1.039326, 0.125273], [1.719577, 4.842177, 23.629504], [1.698423, 4.866719, 31.753232], [1.697856, 4.89601, 39.967207], [4.400282, 4.245554, 24.21585], [4.449047, 4.255754, 32.359469], [4.447804, 4.286335, 40.581055], [4.461488, 3.852025, 0.16006], [0.306914, 0.624284, 25.822578], [0.33133, 0.661731, 34.015709], [0.326835, 0.692483, 42.233351], [2.308343, 3.124573, 25.845546], [2.301883, 3.186889, 34.019974], [2.30247, 3.218816, 42.236303], [1.0866, 2.085007, 28.281418], [1.086363, 2.124085, 36.477477], [1.070874, 2.16419, 44.691381], [3.855749, 1.500248, 27.648824], [3.857594, 1.539425, 35.827441], [3.846344, 1.563601, 44.038916], [1.675989, 4.838994, 28.096477], [1.677002, 4.874261, 36.298871], [1.661019, 4.898656, 44.51866], [4.453806, 4.246407, 27.463351], [4.448233, 4.289601, 35.648836], [4.439492, 4.32705, 43.895336], [5.266473, 5.845109, 21.65393], [5.200704, 5.71582, 29.910879], [5.203266, 5.751955, 38.110604], [5.207285, 5.833501, 46.357034], [3.231017, 3.197999, 29.907596], [3.232713, 3.226798, 38.106339], [3.223034, 3.22615, 46.317632], [5.530858, 0.368505, 23.775464], [5.528005, 0.430458, 31.958229], [5.527332, 0.461543, 40.170332], [2.755753, 3.142414, 23.793012], [2.766005, 3.192458, 31.958229], [2.766941, 3.2221, 40.169085], [2.765021, 2.753482, -0.01269], [5.52628, 0.407686, 27.869063], [5.529298, 0.444843, 36.063156], [5.526216, 0.4856, 44.284096], [2.768822, 3.170961, 27.872629], [2.767298, 3.206843, 36.063156], [2.758061, 3.231085, 44.279483], [2.805077, 5.74688, 25.827866], [2.807395, 5.77225, 34.016738], [2.803738, 5.799417, 42.227081], [5.521342, 2.970364, 25.831069], [5.512863, 3.009169, 34.025125], [5.509856, 3.04611, 42.25437], [2.747446, 0.449093, 21.751798], [2.725976, 0.60871, 29.906369], [2.727202, 0.641436, 38.109575], [2.737424, 0.641468, 46.314655], [0.018522, 3.37231, 29.892873], [0.021733, 3.404517, 38.101188], [0.030469, 3.457765, 46.358165]]}}, "run_times": ["r²SCAN relaxation of a strained layer in the DFT code, 4 runs (20 atoms): 33 to 58 s each on 16 vCPUs (AMD EPYC).", "r²SCAN bands and permittivity of a strained layer in the DFT code, 2 runs (20 atoms): 100 to 227 s each on 16 vCPUs (AMD EPYC, Intel Xeon).", "r²SCAN, HSE06, dielectric-dependent hybrid and spin–orbit levels of a strained layer in the DFT code, 2 runs (20 atoms): 166 to 332 s each on 16 vCPUs (AMD EPYC, Intel Xeon).", "r²SCAN relaxation of the superlattice (120 atoms): 187 s on 16 vCPUs (AMD EPYC)."]}